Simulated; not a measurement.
{"formula": "Sc11Cu4In9", "space_group": "Cmmm", "property": "magnetic ground state among collinear orders", "method": {"name": "r²SCAN", "program": "dft", "known_error": "On metals with no moment on V to Ni or in an f shell in our tests, it told rightly whether a magnet has a net moment or is an antiferromagnet in 4 of 7, gave moments to 7 of 18 that have no magnetic order, and made weak magnets' moments several times too large. Its competing phases and elements may have used any of our builds. Put on one zero, their energies agreed within 0.13 meV per atom in nine of ten, but about one magnetic run in fifty ended in another state."}, "notes": ["The moments are spins alone, and a site's is that within a sphere whose radius is about 0.4 of its atom's shortest bond.", "A label such as Sc1 counts that element's sites, in the structure's order."], "caution": "Some of these results are doubtful; see the notes after them.", "structure": {"cell": {"a": 13.758, "b": 20.576, "c": 3.473}, "sites": [["Sc", "2a", 0, 0, 0], ["Sc", "4g", 0.309, 0, 0], ["Sc", "4i", 0, 0.1584, 0], ["Sc", "4i", 0, 0.3716, 0], ["Sc", "8p", 0.2444, 0.171, 0], ["Cu", "8q", 0.1495, 0.3999, 0.5], ["In", "2c", 0.5, 0, 0.5], ["In", "8q", 0.108, 0.2615, 0.5], ["In", "8q", 0.1456, 0.0733, 0.5]], "relaxed_in": "r²SCAN", "starting_structure": "a calculated one from the Alexandria database"}, "values": {"magnetic_order": "antiferromagnetic", "kind_of_order_is_decided_in_this_method": false, "net_moment_μB_per_formula_unit": 0.0, "site_moments_μB": {"Sc1": [0.25, -0.25], "Sc3": [0.25, -0.25], "Sc5": [0.05, -0.05]}, "list_of_orders": [{"order": "the ground state's order (spins opposed in none of the Sc1–Sc3 pairs at 3.30 Å, all of the Sc1–Sc1 pairs at 3.44 Å, none of the Sc3–Sc3 pairs at 6.60 Å and none at 7.85 Å)", "energy_meV_per_magnetic_atom": -0.8}, {"order": "spins opposed in all of the Sc1–Sc3 pairs at 3.30 Å, none of the Sc1–Sc1 pairs at 3.44 Å, none of the Sc3–Sc3 pairs at 6.60 Å and all at 7.85 Å (0.2 μB on only 2/3 of the Sc)", "energy_meV_per_magnetic_atom": -0.1}, {"order": "parallel spins (0.3 μB on only 2/3 of the Sc)", "energy_meV_per_magnetic_atom": 0}]}, "ground_state": {"method": "r²SCAN", "program": "dft", "energy_above_hull_meV_per_atom": 6}, "notes_on_the_results": {"notes": ["By their coarse meshes of k-points, the list's energies can be several meV off.", "The magnetic order is undecided, since the lowest states are too close to rank with confidence. One of them has a net moment of 0.6 μB per formula unit, and the values are for another. Spins are parallel out to 3.26 Å, and opposed in all of the Sc1–Sc1 pairs at 3.47 Å and in all of the Sc3–Sc3 pairs at 3.47 Å. The spins form alternating (001) layers, 3.5 Å apart. DFT often gives a metal weak moments that the real one lacks, so this one's may not be real.", "This is the lowest state found from 15 collinear starts. The list's distances and energies, per magnetic atom, are from rougher runs with fewer k-points, on the structure relaxed from parallel spins. With the two compared states relaxed and with the full k-points, this state lies 3.0 meV per magnetic atom below parallel spins. The list leaves out further states, from +0.6 up. The atoms that count as magnetic here are 3/11 of the Sc."]}}